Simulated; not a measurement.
{"formula": "Ti6InGe", "space_group": "Amm2", "property": "electric field gradients and quadrupole couplings", "method": {"name": "r²SCAN", "program": "dft", "known_error": "In our tests on 74 crystals, none a known magnet or with a U, 83 quadrupole couplings lay typically 10% from the measured ones, but small ones can be far off, and in four salts with nearly degenerate d orbitals Fe's Mössbauer splittings were mostly 1.6 to 3 times too large."}, "notes": ["The gradients are for atoms at rest. Vzz is the tensor's principal value of largest size. A coupling is the size of eQVzz/h, for the isotope's tabulated quadrupole moment Q (Stone, IAEA, INDC(NDS)-0833, 2021). A site's number counts its element's sites in the structure's order.", "Spin–orbit coupling is left out, which can move the gradients at and beside In. In our tests it moved some heavy elements' by next to nothing, and Bi's in Bi₂Se₃ by over half.", "The gradients are those of the magnetic state, whose order, uneven filling of the orbitals or slight distortion can give a site a gradient or an asymmetry that the structure's symmetry forbids. Where it makes a site's atoms differ, the largest is given. An NQR line leaves out the hyperfine field of that order, which would split it."], "caution": "Some of these results are doubtful; see the notes after them.", "structure": {"cell": {"a": 4.672, "b": 6.023, "c": 9.742}, "sites": [["Ti", "2a", 0, 0, 0], ["Ti", "2b", 0.5, 0, 0.2895], ["Ti", "4d", 0, 0.2308, 0.7414], ["Ti", "4e", 0.5, 0.243, 0.5574], ["In", "2a", 0, 0, 0.4798], ["Ge", "2b", 0.5, 0, 0.815]], "relaxed_in": "r²SCAN", "starting_structure": "a guess, made by putting other elements into a known structure and scaling its cell"}, "values": {"sites": {"Ti1": {"Vzz_1e21_V_per_m2": -1.35, "asymmetry": 0.1, "isotope": "49Ti", "quadrupole_coupling_size_MHz": 8.04, "highest_NQR_line_MHz": 1.72}, "Ti2": {"Vzz_1e21_V_per_m2": 2.57, "asymmetry": 0.35, "isotope": "49Ti", "quadrupole_coupling_size_MHz": 15.3, "highest_NQR_line_MHz": 3.24}, "Ti3": {"Vzz_1e21_V_per_m2": -2.93, "asymmetry": 0.36, "isotope": "49Ti", "quadrupole_coupling_size_MHz": 17.5, "highest_NQR_line_MHz": 3.7}, "Ti4": {"Vzz_1e21_V_per_m2": 3.3, "asymmetry": 0.97, "isotope": "49Ti", "quadrupole_coupling_size_MHz": 19.7, "highest_NQR_line_MHz": 3.8}, "In": {"Vzz_1e21_V_per_m2": 1.01, "asymmetry": 0.05, "Vzz_axis": "along b (towards a neighbouring Ti)", "isotope": "115In", "quadrupole_coupling_size_MHz": 18.8, "highest_NQR_line_MHz": 3.13}, "Ge": {"Vzz_1e21_V_per_m2": -1.93, "asymmetry": 0.85, "isotope": "73Ge", "quadrupole_coupling_size_MHz": 9.16, "highest_NQR_line_MHz": 1.43}}}, "ground_state": {"method": "r²SCAN", "program": "dft", "energy_above_hull_meV_per_atom": 53, "magnetic_order": "antiferromagnetic", "kind_of_order_is_decided_in_this_method": false}, "notes_on_the_results": {"notes": ["By Löwdin's projections, In's p orbital along the axis of Vzz holds 0.99 electrons, and the two across it 1.00 each on average. These counts move charge from anions to cations, so they compare only between sites with like neighbours, and to about 0.03 electron. In our tests an imbalance of under 0.2 electron followed the gradient poorly.", "At Ti1, Ti2, Ti3, Ti4 and Ge, a coarser mesh of k-points may change the gradient by up to a quarter, or by 0.04 × 10²¹ V/m² where it is small.", "Where the asymmetry is near 1, Vzz's sign and axis say little.", "The remaining notes are on the crystal's structure and ground state.", "The crystal's relaxation began in space group P-6m2 with 8 atoms in the primitive cell, and didn't keep that symmetry.", "The magnetic order is undecided, since the lowest states are too close to rank with confidence. Only some starts reach its moments, and DFT often gives such a metal moments that the real one lacks, so this one's may not be real.", "Against the structure on which the magnetic orders were first compared, the lowest one's relaxation strains the crystal by up to 4.1% and shifts atoms by up to 0.24 Å."]}, "run_times": {"this_property": ["r²SCAN single point with electric field gradients, 2 runs (16 atoms, spin-polarised): 3.4 min (320 k-points) and 5.1 min (700 k-points) on 16 vCPUs (AMD EPYC).", "r²SCAN single point (16 atoms, 550 k-points, spin-polarised): 3.9 min on 16 vCPUs (AMD EPYC).", "Together these used 3.3 vCPU-hours."]}}